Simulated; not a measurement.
{"formula": "Ca3Cr2Si3O12", "space_group": "Ia-3d", "property": "the elastic constants, and the bulk, shear and Young's moduli", "method": {"name": "small strains, starting from the crystal as relaxed in vdW-DF-cx", "program": "VASP 6.6.1", "run_in": "vdW-DF-cx", "as_run": ["VASP strained the relaxed crystal, in vdW-DF-cx."], "in_general": "The cell is strained slightly along each independent direction, its atoms are relaxed, and the elastic constants are read from the stresses, in the ground state's own method and magnetic order. The moduli are Hill's means for a dense polycrystal at 0 K. They say how a perfect crystal gives at first, and nothing of when it yields or breaks. Our DFT code, VASP or ABINIT gives the forces and stresses, and our own scripts fit the constants to them. Outside our DFT code they also relax the atoms, and they correct VASP's stress for its cutoff."}, "notes": ["VASP strained the relaxed crystal, in vdW-DF-cx."], "structure": {"cell": {"a": 11.992}, "sites": [["Ca", "24c", 0.125, 0, 0.25], ["Cr", "16a", 0, 0, 0], ["Si", "24d", 0.375, 0, 0.25], ["O", "96h", 0.0386, 0.0488, 0.654]], "relaxed_in": "vdW-DF-cx", "starting_structure": "a measured one from the Crystallography Open Database"}, "values": {"bulk_modulus_in_GPa": 155, "shear_modulus_in_GPa": 89, "Young's_modulus_in_GPa": 224}, "notes_on_the_results": {"notes": ["Elastic constants in GPa (atoms relaxed under strains of about 1%): C₁₁ = 294, C₁₂ = 85.5, C₄₄ = 79.7.", "A polycrystal, by Hill's mean: bulk modulus 155 GPa, shear modulus 88.8 GPa, Young's modulus 224 GPa, Poisson's ratio 0.26."]}, "run_times": {"this_calculation": ["The learned potential PET-OMat, finite-difference Hessian to precondition DFT's relaxation, 3 runs (80 atoms): 18 to 27 s each on 4 vCPUs (AMD EPYC), summing to 71 s.", "VASP, vdW-DF-cx relaxation in a fixed cell for the elastic constants, 3 runs (80 atoms, 3×3×3 k-mesh, spin-polarised): from 22 min (2 steps) to 96 min (3 steps) on 32 vCPUs (AMD EPYC), summing to 2.8 h.", "Together these used 89 vCPU-hours."]}}